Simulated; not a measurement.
{"title": "The residual resistivity of Al3Nb (D022) with a long-range order of 0.75", "composition, at.%": {"Al": 75.0, "Nb": 25.0}, "the perfect crystal": "Al3Nb (D022), I4/mmm (139)", "series": ["The residual resistivity of Al3Nb (D022) as it loses its order", "The residual resistivity of aluminides with a long-range order of about 0.75"], "method": "The Kubo–Greenwood formula, summed by our own script on the levels and velocities of plane-wave PAW DFT in VASP 6.6.1, in r²SCAN, PBEsol and LDA, all on structures that PBEsol relaxed at 400 eV on 2×2×2 k-points. Each method has one self-consistent run on each cell, on 8 other inequivalent k-points, at 400 eV, with a Gaussian smearing of 0.1 eV and the PBE PAW datasets Al and Nb_pv. The runs have no spin, and no moments were tried. A periodic cell conducts perfectly by itself, so each one's conductivity, as a mean over directions, was summed with an added scattering rate η of 0.1 to 0.5 eV (a Lorentzian's half width), and fitted to 1/(ρ + aη) + cη. The result is the cells' mean ρ, and the extrapolation is our own. The atoms are at rest, so it leaves out phonons, as well as grain boundaries, surfaces, spin–orbit coupling and localisation beyond the cell.", "structures found by": "Three supercells of different shapes each had 144 Al and 48 Nb sites. In each, 9 random atoms of each element swapped places. The long-range order is 1 less the shares of each element's sites that hold the other, so that 0 is random. Each cell was shaken and relaxed on the learned potential PET-MAD, and PBEsol then relaxed its atoms and its cell. The disorder is frozen in, and wasn't annealed. We didn't calculate whether the crystal would hold so much, or would hold it in this form, so a real film may instead have other defects, clusters or a second phase.", "our tests": "We compared about 680 of our results with about 3 defects for each 100 sites, in PBEsol, with the dilute limit by another method and program, which they needn't match exactly. In hosts with ample carriers, about 530 defects with no spin gave a median of 0.99 times that limit, with four fifths between 0.78 and 1.22 times, and all between 0.3 and 2.5. Another 70 weak scatterers, whose limit is under 5 µΩ·cm, gave 0.8 to 2.3 times, and 34 that were run with spin 0.2 to 1.9. In semimetals and other hosts with few carriers, 46 gave 0.1 to 3.3 times. That leaves out the cases that we call unresolved and ten whose guests lay in another place, and no larger amount was compared. The functionals share these errors, so their spread is no bound on them.", "lab check": "This method narrowly passed its lab check on crystals. r²SCAN (or PBEsol, for three with moments) was off by a factor of 1.32 on average, where our limit for passing is 1.35, against the measured residual resistivities of 21 crystals with 2 to 26% of vacancies or solutes. It gave 0.6 to 1.3 times the measured value, but 3.5 times for one nitride whose perfect crystal is unstable. It put in the right order all ten pairs that differ only in amount, and whose measured values differ by over 20%. None had interstitials or exchanged atoms, and none was of NiAl, TiN, Ru, Mo, Rh or Ir.", "doubts": ["Some of these results are doubtful; see the notes after them."], "results": {"r²SCAN": {"the residual resistivity, in µΩ·cm": 240, "the same from each cell alone, µΩ·cm": [267, 247, 205], "the same from η of 0.2 to 0.6 eV, µΩ·cm": 240, "the same for the perfect crystal, which should give zero, µΩ·cm": 36.5, "states at the Fermi level, per eV and atom": 0.34, "the perfect crystal's states there": 0.14, "energy over the perfect crystal, eV per atom": 0.177}, "PBEsol": {"the residual resistivity, in µΩ·cm": 232, "the same from each cell alone, µΩ·cm": [257, 240, 200], "the same from η of 0.2 to 0.6 eV, µΩ·cm": 232, "the same for the perfect crystal, which should give zero, µΩ·cm": 58.0, "states at the Fermi level, per eV and atom": 0.37, "the perfect crystal's states there": 0.15, "energy over the perfect crystal, eV per atom": 0.161}, "LDA": {"the residual resistivity, in µΩ·cm": 232, "the same from each cell alone, µΩ·cm": [257, 240, 199], "the same from η of 0.2 to 0.6 eV, µΩ·cm": 231, "the same for the perfect crystal, which should give zero, µΩ·cm": 56.7, "states at the Fermi level, per eV and atom": 0.38, "the perfect crystal's states there": 0.15, "energy over the perfect crystal, eV per atom": 0.166}}, "the methods' range, as % of their mean": 3, "each element's rough share of the states at the Fermi level within the atoms' spheres, in r²SCAN, %": {"Al": 18, "Nb": 82}, "the relaxed cells, in PBEsol": {"density, g/cm³": 4.5, "the perfect crystal's density, g/cm³": 4.6, "swelling over the perfect crystal with as many sites, % by volume (unsure by 0.5 points or more)": 2.3, "the largest principal strain of any cell against the perfect crystal, at equal volumes, % (unsure by up to 2 points)": 2.6, "rms move of the atoms from their sites, Å": 0.08, "shortest and typical distance from an atom of the first element to the nearest of the second, Å": {"Nb–Nb": [2.73, 2.91], "Nb–Al": [2.66, 2.72], "Al–Al": [2.66, 2.73]}}, "the first cell": {"vectors, Å": [[-7.798, 7.773, -8.43], [3.902, 11.699, 8.463], [11.707, 3.883, -8.442]], "atoms, Å": [["Al", 3.92, 11.64, -12.76], ["Al", -5.82, 7.81, -6.34], ["Al", 3.9, 13.57, -14.78], ["Al", -1.91, 9.72, -8.43], ["Al", 0.03, 9.72, -10.6], ["Al", -1.94, 11.6, -10.58], ["Al", -3.88, 7.81, -4.26], ["Al", -1.85, 7.8, -6.33], ["Al", -3.81, 9.74, -6.37], ["Al", -3.82, 7.79, -8.42], ["Al", 9.75, 9.75, -8.47], ["Al", -0.01, 5.89, -2.07], ["Al", -1.95, 7.81, -2.13], ["Al", 0.02, 7.8, -4.19], ["Al", 1.99, 7.78, -6.28], ["Al", 0.05, 9.74, -6.32], ["Al", 1.97, 9.74, -8.43], ["Al", 3.95, 9.73, -10.57], ["Al", 1.99, 11.64, -10.58], ["Al", 11.71, 7.81, -4.27], ["Al", -5.8, 11.65, -6.37], ["Al", 11.7, 9.76, -6.36], ["Al", 0.03, 3.86, 0.02], ["Al", 1.98, 5.92, 0.01], ["Al", 3.87, 5.85, -2.08], ["Al", 1.93, 7.83, -2.05], ["Al", 3.92, 7.77, -4.19], ["Al", 5.85, 7.9, -6.29], ["Al", 3.88, 9.77, -6.27], ["Al", 5.83, 9.78, -8.44], ["Al", 7.81, 9.75, -10.6], ["Al", 5.83, 11.61, -10.6], ["Al", -3.91, 11.64, -4.22], ["Al", -1.92, 11.68, -6.34], ["Al", -3.86, 13.58, -6.34], ["Al", 5.9, 5.83, -0.07], ["Al", 0.04, 13.56, -10.6], ["Al", 5.83, 7.81, -2.11], ["Al", 5.85, 5.81, -4.17], ["Al", 7.76, 7.81, -4.18], ["Al", 9.69, 7.84, -6.34], ["Al", 7.77, 9.77, -6.31], ["Al", 1.94, 13.64, -8.43], ["Al", 3.88, 13.61, -10.53], ["Al", 1.98, 15.57, -10.53], ["Al", -2.0, 9.75, -0.07], ["Al", 0.01, 9.76, -2.07], ["Al", -1.97, 11.66, -2.12], ["Al", 0.0, 11.68, -4.2], ["Al", 1.96, 11.69, -6.32], ["Al", 0.01, 13.58, -6.35], ["Al", 11.69, 11.68, -4.21], ["Al", 1.93, 7.82, 2.1], ["Al", 0.03, 9.76, 2.13], ["Al", 1.97, 9.75, 0.04], ["Al", 3.89, 9.83, -2.08], ["Al", 1.93, 11.71, -2.07], ["Al", 3.88, 11.73, -4.19], ["Al", 5.83, 11.7, -6.31], ["Al", 3.91, 13.62, -6.29], ["Al", 5.84, 13.61, -8.54], ["Al", 5.83, 15.6, -10.59], ["Al", 5.8, 13.58, -12.63], ["Al", 5.86, 17.47, -8.37], ["Al", -3.92, 13.59, -2.14], ["Al", 5.85, 19.38, -10.56], ["Al", 3.88, 7.79, 4.21], ["Al", 5.85, 7.81, 2.09], ["Al", 3.89, 9.81, 2.14], ["Al", 3.99, 7.82, 0.01], ["Al", 5.83, 9.81, 0.01], ["Al", 7.79, 9.79, -2.07], ["Al", 5.86, 11.72, -2.08], ["Al", 7.8, 11.67, -4.21], ["Al", 9.75, 11.65, -6.33], ["Al", 7.77, 13.61, -6.32], ["Al", -0.05, 15.56, -4.18], ["Al", 1.95, 15.57, -6.29], ["Al", 7.76, 9.8, 2.12], ["Al", 7.71, 7.84, 0.0], ["Al", 1.93, 17.46, -8.38], ["Al", 3.92, 17.47, -10.55], ["Al", 9.78, 11.64, -2.08], ["Al", -1.97, 13.57, 0.01], ["Al", -0.02, 13.59, -2.06], ["Al", -2.02, 15.54, -2.03], ["Al", 11.74, 15.58, -4.15], ["Al", 1.96, 11.72, 2.15], ["Al", 0.03, 13.6, 2.14], ["Al", 1.94, 13.64, 0.02], ["Al", 3.91, 13.62, -2.12], ["Al", 1.96, 15.55, -2.1], ["Al", 5.87, 15.54, -6.29], ["Al", 3.91, 17.51, -6.27], ["Al", 13.58, 13.6, 0.06], ["Al", -3.98, 17.48, -2.01], ["Al", 13.66, 15.57, -2.09], ["Al", 3.87, 11.68, 4.29], ["Al", 5.83, 11.71, 2.15], ["Al", 3.93, 13.64, 2.16], ["Al", 5.85, 13.64, 0.02], ["Al", 7.81, 13.63, -2.08], ["Al", 5.93, 15.59, -2.11], ["Al", 7.88, 15.56, -4.2], ["Al", 9.76, 15.59, -6.32], ["Al", 7.81, 17.48, -6.33], ["Al", -0.01, 17.5, -2.04], ["Al", -2.04, 19.41, -2.02], ["Al", 7.72, 11.68, 4.3], ["Al", 1.94, 19.44, -6.27], ["Al", 7.76, 13.6, 2.17], ["Al", 11.73, 13.58, -2.08], ["Al", 9.78, 15.6, -2.05], ["Al", 9.73, 13.6, -4.24], ["Al", 3.83, 21.32, -6.25], ["Al", 0.05, 15.58, 4.21], ["Al", 2.04, 15.56, 2.13], ["Al", -3.8, 5.84, -6.34], ["Al", 0.02, 15.55, 0.04], ["Al", 2.05, 17.5, 0.02], ["Al", 3.96, 17.5, -2.07], ["Al", 1.97, 19.45, -2.08], ["Al", 9.63, 5.82, -8.36], ["Al", -0.08, 1.92, -2.03], ["Al", -2.0, 3.92, -2.08], ["Al", 0.01, 3.88, -4.17], ["Al", 5.86, 15.58, 2.19], ["Al", 0.05, 5.83, -6.34], ["Al", 2.02, 5.84, -8.34], ["Al", 7.86, 17.56, -2.08], ["Al", 2.04, 7.77, -10.56], ["Al", 7.87, 19.46, -4.29], ["Al", 9.73, 19.41, -6.36], ["Al", 7.83, 21.42, -6.37], ["Al", -3.87, 9.71, -10.5], ["Al", 1.99, 3.91, -2.05], ["Al", 3.89, 3.87, -4.24], ["Al", 5.84, 3.78, -6.3], ["Al", 5.84, 5.88, -8.37], ["Al", 11.71, 17.58, -2.05], ["Al", 5.88, 7.8, -10.55], ["Al", 0.01, 11.58, -12.71], ["Al", 7.75, 5.91, -6.33], ["Al", 11.71, 15.55, 0.02], ["Nb", 15.5, 15.57, 0.04], ["Nb", 1.87, 21.32, -4.15], ["Nb", -1.91, 5.82, -4.26], ["Nb", 0.06, 7.77, -8.48], ["Nb", 2.04, 9.7, -12.66], ["Nb", 1.89, 5.84, -4.15], ["Nb", 3.91, 7.84, -8.41], ["Nb", 5.93, 9.66, -12.79], ["Nb", 3.97, 3.96, -0.02], ["Nb", 7.75, 7.89, -8.44], ["Nb", 9.77, 5.9, -4.24], ["Nb", -1.88, 9.73, -4.22], ["Nb", 0.03, 11.65, -8.49], ["Nb", -0.05, 7.86, 0.04], ["Nb", 1.95, 9.76, -4.16], ["Nb", 3.89, 11.69, -8.42], ["Nb", 7.7, 13.59, -10.67], ["Nb", 1.94, 5.86, 4.12], ["Nb", 5.82, 9.79, -4.14], ["Nb", 7.8, 11.69, -8.46], ["Nb", 9.74, 9.72, -4.2], ["Nb", -1.93, 13.66, -4.24], ["Nb", -0.02, 11.65, 0.06], ["Nb", 1.88, 13.61, -4.2], ["Nb", 3.91, 15.66, -4.17], ["Nb", 3.91, 15.56, -8.4], ["Nb", 1.95, 9.73, 4.24], ["Nb", 3.89, 11.75, 0.04], ["Nb", 5.9, 13.62, -4.2], ["Nb", 7.79, 15.53, -8.45], ["Nb", -1.83, 17.56, 0.09], ["Nb", -1.98, 17.5, -4.16], ["Nb", 7.79, 11.71, 0.03], ["Nb", 9.8, 13.63, -0.01], ["Nb", 3.92, 19.35, -4.12], ["Nb", 5.85, 19.52, -6.32], ["Nb", 3.92, 19.32, -8.42], ["Nb", 1.78, 17.5, -4.16], ["Nb", 1.98, 13.67, 4.27], ["Nb", 3.95, 15.57, -0.01], ["Nb", 6.02, 17.51, -4.21], ["Nb", 7.78, 19.37, -8.42], ["Nb", -5.82, 9.65, -8.47], ["Nb", 5.81, 13.6, 4.37], ["Nb", 4.04, 5.81, -6.22], ["Nb", 7.77, 15.58, 0.05], ["Nb", 9.83, 17.52, -4.18], ["Nb", 9.65, 3.87, -6.34]]}, "notes_on_the_results": {"doubts": ["The perfect crystal should give zero, but gives 37 µΩ·cm in r²SCAN, 58 µΩ·cm in PBEsol and 57 µΩ·cm in LDA, as the fit can take low transitions between a crystal's own bands for scattering. But these cells' spectrum in PBEsol is flat on average up to 0.3 eV, and each method's value is within 10% of what its lowest 0.05 eV gives with no fit, so the fit probably doesn't err so here.", "The perfect crystal has few or slow carriers, which so few k-points sample poorly, so with few or weak defects the value may be off severalfold."]}, "run_times": ["relaxations with the learned potential PET-MAD, and not DFT, 4 runs (192 atoms): 24 to 32 s each on 4 vCPUs (Intel Xeon).", "PBEsol relaxation, in VASP, 4 runs (192 atoms): 387 to 1,829 s each on 32 vCPUs (AMD EPYC).", "r²SCAN single point with optical matrix elements, in VASP, 6 runs (192 atoms): 1,126 to 3,004 s each on 32 vCPUs (AMD EPYC, Intel Xeon).", "PBEsol single point with optical matrix elements, in VASP, 6 runs (192 atoms): 732 to 1,723 s each on 32 vCPUs (AMD EPYC, Intel Xeon).", "LDA single point with optical matrix elements, in VASP, 6 runs (192 atoms): 772 to 1,781 s each on 32 vCPUs (AMD EPYC, Intel Xeon)."]}